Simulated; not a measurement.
{"formula": "BiAl(BO3)2", "space_group": "C2", "property": "infrared spectrum", "method": {"name": "r²SCAN, from the harmonic vibrations at Γ and the Born charges", "program": "dft", "known_error": "In our tests of r²SCAN on 200 measured infrared and Raman lines of 41 crystals, half of the frequencies were within 1.6% and nine in ten within 7%, soft ones worst, but no intensity was compared with a measurement."}, "notes": ["By symmetry, the optical modes are 13A + 14B, seen in both Raman and infrared spectra.", "Only a few kinds of bond are examined in naming a mode's motion, so it may also stretch others.", "The lines are at their harmonic, transverse frequencies. Stability away from Γ wasn't calculated. Intensities are areas, averaged over directions and for a mole of the formula as it's written. A relative one has the largest as 100. Brackets give the direction of the field that is absorbed. Only the main shares of the kinetic energy are given.", "r²SCAN can greatly overstate the polar distortion of a salt of Pb or Bi, and the frequencies and the static permittivity may then be well off.", "The values leave out spin–orbit coupling.", "The remaining notes are on the crystal's structure and ground state.", "With spin–orbit coupling a gap in r²SCAN is usually too narrow, so it needn't be nearer the real one than the gap without."], "values": {"infrared_active_lines": 27, "strongest_line_cm-1": 1375, "its_intensity_km_per_mol": 2597, "total_intensity_km_per_mol": 8919, "highest_polar_longitudinal_frequency_cm-1": 1492, "lines": [{"frequency_cm-1": 114, "symmetry": "B (⊥ b)", "relative_intensity": 1, "raman_active": true, "kinetic_energy": "O 77%", "motion": "shifts BO₃ groups"}, {"frequency_cm-1": 134, "symmetry": "B (⊥ b)", "relative_intensity": 2, "raman_active": true, "kinetic_energy": "O 58%, Bi 24%"}, {"frequency_cm-1": 146, "symmetry": "A (∥ b)", "relative_intensity": 0, "raman_active": true, "kinetic_energy": "O 74%", "motion": "turns BO₃ groups"}, {"frequency_cm-1": 158, "symmetry": "B (⊥ b)", "relative_intensity": 11, "raman_active": true, "kinetic_energy": "O 47%, Bi 37%"}, {"frequency_cm-1": 169, "symmetry": "B (⊥ b)", "relative_intensity": 0, "raman_active": true, "kinetic_energy": "O 99%", "motion": "turns BO₃ groups"}, {"frequency_cm-1": 182, "symmetry": "A (∥ b)", "relative_intensity": 0, "raman_active": true, "kinetic_energy": "O 88%"}, {"frequency_cm-1": 189, "symmetry": "A (∥ b)", "relative_intensity": 2, "raman_active": true, "kinetic_energy": "O 73%, Bi 19%"}, {"frequency_cm-1": 239, "symmetry": "B (⊥ b)", "relative_intensity": 2, "raman_active": true, "kinetic_energy": "O 80%"}, {"frequency_cm-1": 249, "symmetry": "A (∥ b)", "relative_intensity": 0, "raman_active": true, "kinetic_energy": "O 93%", "motion": "turns BO₃ groups"}, {"frequency_cm-1": 261, "symmetry": "A (∥ b)", "relative_intensity": 0, "raman_active": true, "kinetic_energy": "O 64%, Al 18%", "motion": "shifts BO₃ groups"}, {"frequency_cm-1": 347, "symmetry": "B (⊥ b)", "relative_intensity": 0, "raman_active": true, "kinetic_energy": "O 63%, Al 28%"}, {"frequency_cm-1": 503, "symmetry": "B (⊥ b)", "relative_intensity": 28, "raman_active": true, "kinetic_energy": "O 57%, Al 38%"}, {"frequency_cm-1": 517, "symmetry": "A (∥ b)", "relative_intensity": 11, "raman_active": true, "kinetic_energy": "O 79%"}, {"frequency_cm-1": 525, "symmetry": "A (∥ b)", "relative_intensity": 7, "raman_active": true, "kinetic_energy": "O 66%, Al 30%"}, {"frequency_cm-1": 594, "symmetry": "B (⊥ b)", "relative_intensity": 15, "raman_active": true, "kinetic_energy": "O 63%, Al 30%", "motion": "bends BO₃ groups"}, {"frequency_cm-1": 616, "symmetry": "A (∥ b)", "relative_intensity": 0, "raman_active": true, "kinetic_energy": "O 84%", "motion": "bends BO₃ groups"}, {"frequency_cm-1": 643, "symmetry": "B (⊥ b)", "relative_intensity": 13, "raman_active": true, "kinetic_energy": "O 55%, Al 24%, B 21%"}, {"frequency_cm-1": 681, "symmetry": "B (⊥ b)", "relative_intensity": 13, "raman_active": true, "kinetic_energy": "B 67%, O 28%", "motion": "bends BO₃ groups"}, {"frequency_cm-1": 684, "symmetry": "A (∥ b)", "relative_intensity": 7, "raman_active": true, "kinetic_energy": "B 78%, O 22%", "motion": "bends BO₃ groups"}, {"frequency_cm-1": 800, "symmetry": "B (⊥ b)", "relative_intensity": 5, "raman_active": true, "kinetic_energy": "O 72%, Al 19%", "motion": "bends BO₃ groups"}, {"frequency_cm-1": 823, "symmetry": "A (∥ b)", "relative_intensity": 4, "raman_active": true, "kinetic_energy": "O 75%, Al 19%", "motion": "bends BO₃ groups"}, {"frequency_cm-1": 1011, "symmetry": "A (∥ b)", "relative_intensity": 0, "raman_active": true, "kinetic_energy": "O 96%", "motion": "stretches B–O symmetrically"}, {"frequency_cm-1": 1029, "symmetry": "B (⊥ b)", "relative_intensity": 0, "raman_active": true, "kinetic_energy": "O 87%", "motion": "stretches B–O"}, {"frequency_cm-1": 1195, "symmetry": "B (⊥ b)", "relative_intensity": 65, "raman_active": true, "kinetic_energy": "B 70%, O 30%", "motion": "stretches B–O antisymmetrically"}, {"frequency_cm-1": 1206, "symmetry": "A (∥ b)", "relative_intensity": 48, "raman_active": true, "kinetic_energy": "B 70%, O 30%", "motion": "stretches B–O antisymmetrically"}, {"frequency_cm-1": 1375, "symmetry": "B (⊥ b)", "relative_intensity": 100, "raman_active": true, "kinetic_energy": "B 70%, O 30%", "motion": "stretches B–O antisymmetrically"}, {"frequency_cm-1": 1449, "symmetry": "A (∥ b)", "relative_intensity": 7, "raman_active": true, "kinetic_energy": "B 69%, O 31%", "motion": "stretches B–O antisymmetrically"}]}, "structure": {"cell": {"a": 7.521, "b": 5.416, "c": 6.883, "beta": 105.89}, "sites": [["Bi", "2a", 0, 0, 0], ["Al", "2b", 0, 0.7325, 0.5], ["B", "4c", 0.2474, 0.5785, 0.2807], ["O", "4c", 0.1011, 0.9245, 0.7102], ["O", "4c", 0.1571, 0.5525, 0.4228], ["O", "4c", 0.2059, 0.7332, 0.1169]], "relaxed_in": "r²SCAN", "starting_structure": "a calculated one, made by putting other elements into a structure from the Materials Project or the Crystallography Open Database and relaxing it with the learned potential PET-OMat"}, "ground_state": {"method": "r²SCAN", "program": "dft", "energy_above_hull_meV_per_atom": 26, "magnetic_order": "none"}, "notes_on_the_results": {"notes": ["The Born charges, as means over directions and each element's atoms, are 3.80 for Bi, 2.92 for Al, 2.16 for B and −1.84 for O. A line's dipole needn't follow from the mean Born charges, since their principal values run from 3.25 to 4.91 for Bi, from 0.75 to 2.88 for B and from −3.22 to −0.68 for O.", "The remaining notes are on the crystal's structure and ground state.", "Without spin–orbit coupling, a wide gap in r²SCAN of an oxide of Bi is typically within about 10% of the measured edge of absorption."]}, "run_times": {"this_property": ["r²SCAN DFPT Γ-point phonons, permittivity and Born charges with their ground state (10 atoms, 75 k-points, further k-points of its own for the field's response): 13 s on 16 vCPUs (AMD EPYC)."]}}